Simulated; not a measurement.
{"formula": "KTl2NpBr6", "space_group": "P2_1/c", "property": "magnetic ground state among collinear orders", "method": {"name": "r²SCAN+rVV10", "program": "dft", "known_error": "On compounds of Ce, Yb and the actinides in our tests, it told rightly whether a magnet has a net moment or is an antiferromagnet in 29 of 41, and gave moments to 30 of 43 that have no magnetic order."}, "notes": ["The moments are spins alone, and a site's is that within a sphere whose radius is about 0.4 of its atom's shortest bond.", "The values with spin–orbit coupling rest on a further run, with no atom moved and the spins started along c. All the others leave it out. A small change in an actinide's spin doesn't show that the coupling matters little.", "A partly filled 5f shell has several states in r²SCAN, and a calculation can end in one that is up to 0.1 eV per atom above the lowest, with another gap and another ranking of the magnetic orders.", "The moments on neptunium are the spins alone, without the orbital moment, which opposes the spin and is usually as large or larger. The real moments on neptunium, and their order, may be quite different, or they may vanish.", "r²SCAN puts the filled 5f levels of neptunium too high and the empty ones too low, so the real gap may be much wider than r²SCAN's, as it was by 1.5 to 2 eV in our tests of three dioxides.", "With spin–orbit coupling a gap in r²SCAN+rVV10 is usually too narrow, so it needn't be nearer the real one than the gap without."], "caution": "Some of these results are doubtful; see the notes after them.", "structure": {"cell": {"a": 7.465, "b": 8.593, "c": 12.889, "beta": 121.21}, "sites": [["K", "2a", 0, 0, 0], ["Tl", "4e", 0.1993, 0.097, 0.743], ["Np", "2d", 0.5, 0, 0.5], ["Br", "4e", 0.1241, 0.1663, 0.4454], ["Br", "4e", 0.2792, 0.7062, 0.4279], ["Br", "4e", 0.4105, 0.0618, 0.2573]], "relaxed_in": "r²SCAN+rVV10", "starting_structure": "a calculated one from the Alexandria database"}, "values": {"magnetic_order": "ferromagnetic", "kind_of_order_is_decided_in_this_method": false, "net_moment_μB_per_formula_unit": 4.0, "magnetisation_T": 0.13, "site_moments_μB": {"Np": 3.76}, "with_spin_orbit": {"sizes_of_spin_moments_μB": {"Np": 3.62}, "net_spin_moment_μB_per_formula_unit": 3.88}, "without_it_on_the_same_k_points": {"sizes_of_spin_moments_μB": {"Np": 3.76}, "net_spin_moment_μB_per_formula_unit": 4.0}, "list_of_orders": [{"order": "spins opposed in none of the Np–Np pairs at 7.46 Å and half at 7.75 Å", "energy_meV_per_magnetic_atom": -1.1}, {"order": "spins opposed in all of the Np–Np pairs at 7.46 Å and none at 7.75 Å", "energy_meV_per_magnetic_atom": -0.6}, {"order": "spins opposed in all of the Np–Np pairs at 7.46 Å and all at 7.75 Å", "energy_meV_per_magnetic_atom": -0.4}, {"order": "spins opposed in all of the Np–Np pairs at 7.46 Å and half at 7.75 Å", "energy_meV_per_magnetic_atom": -0.1}, {"order": "parallel spins", "energy_meV_per_magnetic_atom": 0}]}, "ground_state": {"method": "r²SCAN+rVV10", "program": "dft", "energy_above_hull_meV_per_atom": 46}, "notes_on_the_results": {"notes": ["By their coarse meshes of k-points, the list's energies can be several meV off.", "The magnetic order is undecided, since the lowest states are too close to rank with confidence. One of them has opposed spins and no net moment, and the values are for another.", "This is the lowest state found from six collinear starts. The list's distances and energies, per Np, are from rougher runs with fewer k-points, on the structure relaxed from parallel spins. With the full k-points, and relaxed only where that promised a gain, the best other state lies 0.1 meV per Np higher. The list leaves out further states, from +1.8 up."]}}